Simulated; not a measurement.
{"fragment": "Mo(CO)6", "formula": "MoC6O6", "covered_by": "N(CH3)2*, 6 in the cell, or 3.6 a nm²", "face": "tetragonal MoSi₂(112)", "about": "Part of a network of reactions for the thermal atomic layer deposition of MoSi2 on itself. The slab was cut from the crystal at rev-vdW-DF2's lattice (a = 3.215, c = 7.867 Å), and is 8.3 Å thick, with its lowest 57% of atoms held and Si outermost. In rev-vdW-DF2 it had the lowest surface energy of 19 endings of 9 low-index faces that aren't polar, each in its smallest cell, at chemical potentials midway between those of the film's equilibria with its two neighbouring solids. In rev-vdW-DF2's tests of this slab with Cl, CO and an adatom, a finer k-mesh than the energies' moved an energy of adsorption by up to 0.02 eV (1.8%), a wider cell (where the site was the same) by 0.03 eV (2.3%), and more held layers by 0.09 eV (7.4%), where the percentages are of those energies' mean size. Its outer atoms shift off their symmetric places, in patterns that lie within 0.02 eV a cell of one another. The film is taken to be this form of the crystal, though it may grow in another, or be amorphous.", "method": "Plane-wave PAW DFT in our DFT code. rev-vdW-DF2 made the structures and vibrations, from starts that learned potentials proposed, and r²SCAN+rVV10, optB88-vdW and RPBE are single points on those structures. optB88-vdW is close kin to rev-vdW-DF2, so their agreement shows little. RPBE has no dispersion, so it binds large fragments too weakly, to the slab and to each other. A star marks what is adsorbed. Energies are electronic, with no zero-point energy unless they say so. PET-MAD ran with D3 dispersion. The slab is Mo32Si80, with its lowest 64 atoms held, in a cell of 1.65 nm² by 30 Å, with a dipole correction. Its k-mesh is 2×2 shifted for structures and 2×2 shifted for energies, which are extrapolated from a Gaussian smearing of 0.2 eV. Each energy had a search for lower electronic states. rev-vdW-DF2's also tested for a magnet, and the other methods have spin only where it found one. In a bond or a structure the slab's atoms are marked (s) and the layer's (l), and z is from the slab's highest atom under the layer alone. Atoms count as bonded within 1.22 times the sum of their covalent radii plus 0.1 Å, and hollows of different stacking aren't told apart. Wavenumbers are with the slab held still, so by the reduced mass the stretch of a bond to one of its atoms is too low, by up to about half where that atom is much the lighter. The layer is held still too, so the stretch of a heavy atom's bond to one of its light atoms can be several times too low. The layer's copies are spectators, and whatever the equation names is added to them. Every structure has that same count, which stay whole on the slab but are arranged anew, and its energy is taken against the layer alone, as its own search arranged it, which needn't be the lowest way. What is added can squeeze the spectators into the rest of a small cell, which can cost more than on a wide face at this coverage. Only a metal atom that is added, bare or in a complex, may bond to spectators, and not if one of its ligands is their like. Any other bond to one counts as another species, and so as another step. Whether such a layer would form, or last at a process's temperature, isn't tested here.", "the_layer_alone_in_rev-vdW-DF2": {"copies_by_their_bonds": {"N to 1 Si": 6}}, "known_errors": ["Against 9 binding energies of H, O and small molecules on Ru, Rh and Ir, derived from measurements, the mean absolute error was 0.33 eV (29% of the mean size) in rev-vdW-DF2, 0.49 (43%) in r²SCAN+rVV10, 0.33 (29%) in optB88-vdW and 0.29 (25%) in RPBE. In rev-vdW-DF2, all of them were too strong. RPBE's error is mostly that of NH₃ and two alkanes, which it binds too weakly or not at all. In rev-vdW-DF2, 7 differences between them of over 0.2 eV (0.61 on average) were 25% off, and 100% had the right sign. So rev-vdW-DF2 missed our pass mark (0.2 eV and 25%, with differences under 50% off and 85% right in sign). Trends between faces are barely tested. No measured case had a halogen, a precursor or a large ligand, or was on Mo or a compound.", "In all 26 whole reactions that were checked against tabulated enthalpies (of metal halides, carbonyls and RuO₄), all four methods put the way from the gaseous precursor to the film too far uphill, by a mean 1.6 to 1.9 eV a molecule (47% to 57% of the mean size). Their spread doesn't show this error, and how it's shared among the steps is unknown.", "That check is of clean faces. Among spectators only two values were checked, water's binding among O on Ru and CO's barrier to burning among O on Rh (with 0.44 of a layer, against the measured 0.5), and the mean absolute error was 0.18 eV (20% of the mean size) in rev-vdW-DF2, 0.33 (37%) in r²SCAN+rVV10, 0.18 (21%) in optB88-vdW and 0.27 (30%) in RPBE. These are too few for a pass.", "A lower arrangement may exist. A fragment that is no step's reactant has seldom had such a start.", "Of 161 random states and tops on covered faces, a search twice as long from another seed found one lower by over 0.1 eV for 29 (18%), by 1.12 eV at most, and only a higher one for 25. It found one for 1 of the 2 that had none.", "In 14 random cases with no spin in the narrower cells, VASP's r²SCAN+rVV10 gave the saddles' heights over their two ends within 0.008 eV of this program's on average (1.0% of their mean size), and 0.04 eV at worst."], "search": "The learned potential PET-MAD relaxed 56 starts, and then 48 changes to the lowest. The starts brought the free molecule down onto the layer or into a hole in it, or took its poses from the clean face, so a lower form may lie behind a barrier. One more had DFT's state on the clean face, held while the spectators settled. Another learned potential relaxed the lowest again. DFT relaxed 5 of the proposed structures.", "reaction": "Mo(CO)6(g) → Mo(CO)6*", "its_energy_eV": {"covered": {"rev-vdW-DF2": -0.4, "r²SCAN+rVV10": -0.48, "optB88-vdW": -0.6, "RPBE": 0.29, "range": "0.89 eV, 201% of their mean size (0.20 eV without RPBE)", "signs": "differ, but only by RPBE's"}, "clean": {"rev-vdW-DF2": -0.54, "r²SCAN+rVV10": -0.63, "optB88-vdW": -0.64, "RPBE": 1.01}}, "rise_from_the_clean_face_eV": {"rev-vdW-DF2": 0.13, "r²SCAN+rVV10": 0.15, "optB88-vdW": 0.04, "RPBE": -0.72, "range": "0.87 eV, 335% of their mean size (0.11 eV without RPBE)", "signs": "differ, but only by RPBE's"}, "in_rev-vdW-DF2": {"bonded": "it lies clear of the slab", "bonded_on_the_clean_face": "Mo to 1 Si; C to 2 Si; O to 1 Si", "bonds_to_the_slab_Å": "none, and the nearest contact is 3.15 Å", "own_bonds_Å": {"Mo1–C2": 2.06, "C2–O3": 1.15, "Mo1–C4": 2.06, "C4–O5": 1.15, "Mo1–C6": 2.05, "C6–O7": 1.15, "Mo1–C8": 2.06, "C8–O9": 1.15, "Mo1–C10": 2.06, "C10–O11": 1.15, "Mo1–C12": 2.06, "C12–O13": 1.15}, "bader_charge_e": -0.05, "bader_charges_e": {"Mo1": 1.4, "C2": 0.87, "O3": -1.1, "C4": 0.87, "O5": -1.11, "C6": 0.86, "O7": -1.12, "C8": 0.87, "O9": -1.11, "C10": 0.87, "O11": -1.11, "C12": 0.87, "O13": -1.1}, "work_function_eV": {"the_layer_alone": 3.75, "with_it": 3.79}, "wavenumbers_cm-1": "13 13 23 26 32 37 59 59 63 75 78 79 83 88 101 332 333 335 383 383 387 399 402 415 466 467 468 509 509 510 597 598 600 1973 1977 1980 2004 2007 2097", "to_the_nearest_spectators_Å": ["O7–H(l) 2.68", "O7–H(l) 2.69", "O9–H(l) 2.86"], "structure_Å": "Mo1 0.00 0.00 5.87; C2 -2.04 0.01 6.16; O3 -3.18 0.01 6.30; C4 2.04 -0.03 5.55; O5 3.17 -0.05 5.38; C6 -0.35 0.45 3.90; O7 -0.60 0.76 2.82; C8 -0.07 -2.03 5.51; O9 -0.12 -3.16 5.32; C10 0.09 2.03 6.22; O11 0.14 3.16 6.39; C12 0.29 -0.36 7.88; O13 0.45 -0.54 9.00; H(l) 1.35 2.30 1.82; H(l) -1.62 3.24 3.04; H(l) 2.00 -3.45 3.41"}, "notes": ["Mo(CO)6* is bound differently on the clean face (Mo to 1 Si; C to 2 Si; O to 1 Si), so the two faces' values are of unlike states."], "doubts": ["Some of these results are doubtful; see the notes after them."], "notes_on_the_results": {"doubts": ["In rev-vdW-DF2 1 of 4 starts of Mo(CO)6* on the clean face didn't stay as they were. The lowest of those became Mo(CO)5* + CO*, 0.20 eV below the given state, which may be short-lived."]}, "run_times": ["a search for a fragment's layers with the learned potential PET-MAD (229 atoms): 10,271 s on 16 vCPUs (AMD EPYC).", "anneals by molecular dynamics, and relaxations with a learned potential, and not DFT (166 atoms): 111 s on one shared H100.", "relaxations with a learned potential, and not DFT, 2 runs (166 to 179 atoms): 2 to 4 s each on one shared H100.", "rev-vdW-DF2 relaxation of a slab in our DFT code, 9 runs (166 to 179 atoms): 361 to 1,280 s each on 16 vCPUs (AMD EPYC, Intel Xeon).", "rev-vdW-DF2 single point on a slab in our DFT code, with a search for lower electronic states, 7 runs (166 to 179 atoms): 38 to 684 s each on 16 vCPUs (AMD EPYC, Intel Xeon).", "a search for a fragment's poses with the learned potential PET-MAD (125 atoms): 2,367 s on 16 vCPUs (AMD EPYC).", "a search for a fragment's poses among spectators with the learned potential PET-MAD (179 atoms): 2,625 s on 16 vCPUs (Intel Xeon).", "a search for spectators' places around a held fragment with the learned potential PET-MAD (179 atoms): 562 s on 16 vCPUs (AMD EPYC).", "r²SCAN+rVV10 single point on a slab in our DFT code, with a search for lower electronic states, 4 runs (166 to 179 atoms): 119 to 207 s each on 16 vCPUs (AMD EPYC).", "optB88-vdW single point on a slab in our DFT code, with a search for lower electronic states, 4 runs (166 to 179 atoms): 46 to 131 s each on 16 vCPUs (AMD EPYC, Intel Xeon).", "RPBE single point on a slab in our DFT code, with a search for lower electronic states, 4 runs (166 to 179 atoms): 36 to 90 s each on 16 vCPUs (AMD EPYC, Intel Xeon).", "rev-vdW-DF2 force constants of an adsorbate by finite differences in our DFT code, 3 runs (179 atoms): 717 to 911 s each on 16 vCPUs (AMD EPYC, Intel Xeon).", "rev-vdW-DF2 relaxation with a molecule's height held in our DFT code, with the learned potential PET-MAD choosing the steps, 2 runs (179 atoms): 365 to 518 s each on 16 vCPUs (AMD EPYC)."]}